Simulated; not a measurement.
{"property": "binding energies and charge levels of a defect pair", "host": "α-Al₂O₃", "formula": "Al2O3", "space_group": "R-3c", "defect": "Ca on a site of Al next to Ti on a site of Al", "symbol": "Ca_Al–Ti_Al", "method": "The defects' values and the gaps are calculated by DFT, and not measured. The main ones are the hybrid HSE06's, with PBE0's and r²SCAN's beside them where those were obtained. The program is the DFT code, a plane-wave PAW code, at 420 eV, with one mean-value k-point in each supercell. In every functional the cell is held at r²SCAN's lattice, and the host's sites and the distances between them are r²SCAN's. At each charge r²SCAN relaxed many starts in the small cell (sites, bonds made or broken, spins and random moves), and the best of those in the main cell. HSE06 then relaxed the best few at the charges that might be stable, with further starts where a carrier might settle on one atom. PBE0, whose gap is wider, relaxed HSE06's lowest states again. Charged cells have Kumagai and Oba's correction (Phys. Rev. B 89, 195205), by our own code, with the static permittivity. Band edges are the perfect crystal's in the same functional, a hybrid's from a coarse mesh plus r²SCAN's change to a fine one, and they aren't shifted to the measured gap. As a check of the size, r²SCAN's lowest structures were relaxed again in the large cell. There is no spin–orbit coupling, dispersion term or vibrational energy. Each run's spin is collinear and fixed. Open shells with no net spin were tried only on dangling bonds in a covalent crystal, or where some moments had turned over by themselves. Holes on separate anions were mostly tried only with parallel spins, so their net spin is undecided.", "known_error": "Against 60 measured levels of pairs, most of them in Si and none a deep one in an oxide, this method's HSE06 missed by 0.09 eV on average and by at most 0.42, so close levels or spins may be in the wrong order, and 14 of the 60 came out metastable or at or beyond a band's edge. Against 18 measured binding energies HSE06 missed by 0.21 eV on average and by at most 0.74, nearly always binding too strongly. Other functionals' values weren't checked against measurements. Levels in wide-gap oxides and nitrides are probably less sure, since they move with the share of exact exchange. The large cell moved about 95% of r²SCAN's levels and bindings by 0.09 eV or less, though it tends to move a layered host's further. Searching 61 defects again, with three times the random moves, found a lower state in HSE06 for 5 of them, by 0.2 to 0.5 eV, and at 7 of 183 stable charges.", "definitions": "The two parts are nearest neighbours of their kinds of site, and an interstitial lies beside its partner or on an atom beside it. A binding energy is the separate parts' energy less the pair's, so it's positive where they attract. At a fixed charge the parts share it in the cheapest way that their counted states allow, which may leave a hole (h⁺) or an electron (e⁻) to the crystal. At a given Fermi level each has its own stable charge, and electrons come and go at that level. A neutral defect is the lowest of its neutral state and its charged ones with their carriers given to the crystal, at the band's edge or self-trapped. Each charge has the lowest sites, shape and spin that were found for it, so a level may join states on unlike sites. Levels are thermodynamic. Stable charges, structures and unlabelled values are HSE06's. A level at or just beyond an edge is of a localised state, and may lie inside the real gap, above all where HSE06's is too narrow. Another functional's values are for the same charges, from its own valence band, and may lie outside its own gap. They're left out where no such state was obtained in it, or its lowest isn't counted. A state isn't counted if a carrier has over 30% of its weight spread on the far half of the atoms, so shallow, hydrogen-like levels are missing, and such a donor or acceptor shows as charged across the gap. Nor is one in which the host breaks down at an extreme charge, by joining its anions with more holes than the parts bring or by further atoms leaving their sites, though most that have a milder charge's shape do count, as do most pairs with v_O at +2. Such states weren't searched in full. A state's energy is its cell's less the perfect cell's, with its electrons exchanged at the valence band's top and no reservoir for its atoms. Its nearest atoms are in Å from its middle. An atom's moment is the spin in its share of the cell, which can be a neighbour's dangling bond's. A small v is a vacancy.", "notes_with_values_in_HSE06_unless_they_name_another_method": ["Some of these results are doubtful; see the notes after them."], "band_gap_eV": {"HSE06": 8.11, "PBE0": 8.86, "r2SCAN": 7.14}, "binding_energies": {"at_fixed_charge": [{"reaction": "Ca_Al(+1) + Ti_Al(+1) → Ca_Al–Ti_Al(+2)", "binding_eV": {"HSE06": 0.04, "PBE0": 0.04, "r2SCAN": -0.03, "r2SCAN_in_the_large_cell": 0.03}}, {"reaction": "Ca_Al(0) + Ti_Al(+1) → Ca_Al–Ti_Al(+1)", "binding_eV": {"HSE06": 0.36, "PBE0": 0.36, "r2SCAN": 0.35, "r2SCAN_in_the_large_cell": 0.36}}, {"reaction": "Ca_Al(-1) + Ti_Al(+1) → Ca_Al–Ti_Al(0)", "binding_eV": {"HSE06": 0.68, "PBE0": 0.68, "r2SCAN": 0.7, "r2SCAN_in_the_large_cell": 0.7}}, {"reaction": "Ca_Al(-1) + Ti_Al(0) → Ca_Al–Ti_Al(-1)", "binding_eV": {"HSE06": 0.13, "PBE0": 0.13, "r2SCAN": 0.15, "r2SCAN_in_the_large_cell": 0.15}}, {"reaction": "Ca_Al(-1) + Ti_Al(-1) → Ca_Al–Ti_Al(-2)", "binding_eV": {"HSE06": -0.35, "PBE0": -0.35, "r2SCAN": -0.34, "r2SCAN_in_the_large_cell": -0.34}}], "by_fermi_level_in_HSE06": [{"fermi_level": "the valence band's top", "reaction": "Ca_Al(+2) + Ti_Al(+1) + e⁻ → Ca_Al–Ti_Al(+2)", "binding_eV": {"HSE06": -0.21}}, {"fermi_level": "mid-gap", "reaction": "Ca_Al(-1) + Ti_Al(+1) → Ca_Al–Ti_Al(0)", "binding_eV": {"HSE06": 0.68}}, {"fermi_level": "the conduction band's bottom", "reaction": "Ca_Al(-1) + Ti_Al(-1) → Ca_Al–Ti_Al(-2)", "binding_eV": {"HSE06": -0.35}}], "between_neutral_defects_in_HSE06": {"binding_eV": {"HSE06": 3.76}, "with_their_carriers_in_the_crystal": []}, "further_apart_in_r2SCAN": {"charge": 0, "about": "Some pairings beyond nearest neighbours, on the nearest pair's kinds of site, each relaxed once at its spin, with no search. A negative energy means that it's bound more strongly.", "pairings": [{"sites_apart_Å": 3.85, "energy_above_the_nearest_pair_eV": {"r2SCAN": 0.34}}]}}, "stable_charges_in_HSE06": [2, 1, 0, -1, -2], "charge_transition_levels": [{"transition": "(+2/+1)", "above_valence_band_eV": {"HSE06": 0.32, "PBE0": 0.7, "r2SCAN": -0.3, "r2SCAN_in_the_large_cell": -0.25}, "below_conduction_band_in_HSE06_eV": 7.79}, {"transition": "(+1/0)", "above_valence_band_eV": {"HSE06": 0.67, "PBE0": 1.05, "r2SCAN": 0.08, "r2SCAN_in_the_large_cell": 0.08}, "below_conduction_band_in_HSE06_eV": 7.44}, {"transition": "(0/-1)", "above_valence_band_eV": {"HSE06": 4.61, "PBE0": 4.99, "r2SCAN": 4.16, "r2SCAN_in_the_large_cell": 4.17}, "below_conduction_band_in_HSE06_eV": 3.49}, {"transition": "(-1/-2)", "above_valence_band_eV": {"HSE06": 6.73, "PBE0": 7.12, "r2SCAN": 6.01, "r2SCAN_in_the_large_cell": 6.01}, "below_conduction_band_in_HSE06_eV": 1.38}], "parts_alone": {"Ca_Al": {"stable_charges_in_HSE06": [2, 1, 0, -1], "charge_transition_levels": [{"transition": "(+2/+1)", "above_valence_band_eV": {"HSE06": 0.24, "PBE0": 0.63, "r2SCAN": -0.27, "r2SCAN_in_the_large_cell": -0.23}, "below_conduction_band_in_HSE06_eV": 7.86}, {"transition": "(+1/0)", "above_valence_band_eV": {"HSE06": 0.64, "PBE0": 1.02, "r2SCAN": 0.08, "r2SCAN_in_the_large_cell": 0.08}, "below_conduction_band_in_HSE06_eV": 7.47}, {"transition": "(0/-1)", "above_valence_band_eV": {"HSE06": 0.99, "PBE0": 1.37, "r2SCAN": 0.43, "r2SCAN_in_the_large_cell": 0.43}, "below_conduction_band_in_HSE06_eV": 7.12}]}, "Ti_Al": {"stable_charges_in_HSE06": [1, 0, -1], "charge_transition_levels": [{"transition": "(+1/0)", "above_valence_band_eV": {"HSE06": 4.07, "PBE0": 4.45, "r2SCAN": 3.61, "r2SCAN_in_the_large_cell": 3.61}, "below_conduction_band_in_HSE06_eV": 4.04}, {"transition": "(0/-1)", "above_valence_band_eV": {"HSE06": 6.25, "PBE0": 6.63, "r2SCAN": 5.53, "r2SCAN_in_the_large_cell": 5.52}, "below_conduction_band_in_HSE06_eV": 1.86}]}}, "states": [{"method": "HSE06", "charge": 3, "stable_for_fermi_levels_eV": null, "net_spin_μB": 3, "structure": "One Ca lies 0.34 Å from a 6-fold site of Al, with 6 O at 2.10 to 2.40 Å. One Ti lies on a 6-fold site of Al, with 6 O at 1.85 to 2.09 Å. Those two atoms are 2.98 Å apart. Its largest moments, in μB, are 0.54 on O, 0.54 on O, 0.47 on O, 0.44 on O, 0.38 on O and 0.37 on O.", "energy_eV": {"HSE06": -3238.953}, "of_which_Kumagai_Oba_correction_eV": 1.863}, {"method": "HSE06", "charge": 2, "stable_for_fermi_levels_eV": [0.0, 0.32], "net_spin_μB": 2, "structure": "One Ca lies 0.40 Å from a 6-fold site of Al, with 6 O at 2.07 to 2.35 Å. One Ti lies on a 6-fold site of Al, with 6 O at 1.90 to 1.99 Å. Those two atoms are 2.99 Å apart. Its largest moments, in μB, are 0.51 on O, 0.48 on O, 0.43 on O and 0.40 on O.", "energy_eV": {"HSE06": -3239.278}, "of_which_Kumagai_Oba_correction_eV": 0.907, "nearest_atoms": ["Ca -0.04 -0.01 -1.49", "Ti 0.04 0.01 1.49", "O 1.71 -0.10 2.40", "O -0.71 1.50 2.41", "O -0.90 -1.39 2.41", "O 0.79 1.33 0.25", "O 0.79 -1.34 0.26", "O -1.52 0.00 0.27", "O 1.96 0.12 -1.98", "O -0.85 -1.93 -2.01", "O -1.18 1.74 -1.99", "O -3.08 2.69 -1.85", "O -0.74 -4.06 -1.85"], "next_state_found": {"method": "HSE06", "higher_by_eV": {"HSE06": 0.21}, "net_spin_μB": 2, "structure": "One Ti lies on a 6-fold site of Al, with 6 O at 1.87 to 2.05 Å. One Ca lies on a 6-fold site of Al, with 6 O at 2.10 to 2.29 Å. Those two atoms are 3.43 Å apart. Its largest moments, in μB, are 0.48 on O, 0.47 on O, 0.45 on O and 0.44 on O."}}, {"method": "HSE06", "charge": 1, "stable_for_fermi_levels_eV": [0.32, 0.67], "net_spin_μB": 1, "structure": "One Ca lies 0.39 Å from a 6-fold site of Al, with 6 O at 2.06 to 2.38 Å. One Ti lies on a 6-fold site of Al, with 6 O at 1.91 to 1.98 Å. Those two atoms are 2.96 Å apart. Its largest moments, in μB, are 0.49 on O and 0.43 on O.", "energy_eV": {"HSE06": -3238.959}, "of_which_Kumagai_Oba_correction_eV": 0.302, "nearest_atoms": ["Ca -0.03 0.04 -1.48", "Ti 0.03 -0.04 1.48", "O 1.70 -0.14 2.41", "O -0.92 -1.43 2.41", "O -0.72 1.47 2.42", "O 0.78 -1.36 0.27", "O 0.79 1.31 0.28", "O -1.54 -0.01 0.29", "O 1.97 0.09 -1.97", "O -0.85 -1.79 -1.99", "O -1.23 1.73 -2.00", "O -3.12 2.67 -1.84"], "next_state_found": {"method": "HSE06", "higher_by_eV": {"HSE06": 0.09}, "net_spin_μB": 1, "structure": "One Ca lies 0.33 Å from a 6-fold site of Al, with 6 O at 2.04 to 2.33 Å. One Ti lies on a 6-fold site of Al, with 6 O at 1.83 to 2.08 Å. Those two atoms are 2.94 Å apart. Its largest moments, in μB, are 0.47 on O and 0.44 on O."}}, {"method": "HSE06", "charge": 0, "stable_for_fermi_levels_eV": [0.67, 4.61], "net_spin_μB": 0, "structure": "One Ca lies 0.35 Å from a 6-fold site of Al, with 6 O at 2.06 to 2.34 Å. One Ti lies on a 6-fold site of Al, with 6 O at 1.93 to 1.95 Å. Those two atoms are 2.92 Å apart.", "energy_eV": {"HSE06": -3238.289}, "of_which_Kumagai_Oba_correction_eV": 0, "nearest_atoms": ["Ca 0.00 0.00 -1.46", "Ti 0.00 0.00 1.46", "O 1.68 -0.11 2.41", "O -0.94 -1.40 2.41", "O -0.74 1.51 2.41", "O 0.76 -1.36 0.28", "O 0.79 1.34 0.28", "O -1.55 0.02 0.28", "O -1.10 1.66 -1.99", "O 1.99 0.13 -1.99", "O -0.88 -1.78 -1.99"], "next_state_found": {"method": "HSE06", "higher_by_eV": {"HSE06": 0.09}, "net_spin_μB": 0, "structure": "One Ca lies 0.30 Å from a 6-fold site of Al, with 6 O at 2.04 to 2.34 Å. One Ti lies on a 6-fold site of Al, with 6 O at 1.83 to 2.09 Å. Those two atoms are 2.93 Å apart."}}, {"method": "HSE06", "charge": -1, "stable_for_fermi_levels_eV": [4.61, 6.73], "net_spin_μB": 1, "structure": "One Ca lies on a 6-fold site of Al, with 6 O at 2.06 to 2.31 Å. One Ti lies on a 6-fold site of Al, with 6 O at 1.90 to 2.11 Å. Those two atoms are 2.87 Å apart. Its largest moments, in μB, are 0.87 on Ti.", "energy_eV": {"HSE06": -3233.676}, "of_which_Kumagai_Oba_correction_eV": 0.011, "nearest_atoms": ["Ca 1.19 0.69 0.39", "Ti -1.19 -0.69 -0.39", "O 0.46 -0.64 -1.34", "O -1.99 -2.30 -1.23", "O -2.20 0.80 -1.23", "O -0.77 0.59 1.09", "O 2.05 2.46 1.02", "O 2.26 -0.97 1.02", "O -0.47 -2.01 1.03", "O -2.78 -0.72 1.00", "O 0.44 2.04 -1.29", "O 2.73 0.64 -1.29"], "next_state_found": {"method": "HSE06", "higher_by_eV": {"HSE06": 0.02}, "net_spin_μB": 1, "structure": "One Ca lies on a 6-fold site of Al, with 6 O at 2.07 to 2.29 Å. One Ti lies on a 6-fold site of Al, with 6 O at 1.86 to 2.08 Å. Those two atoms are 3.62 Å apart. Its largest moments, in μB, are 0.88 on Ti."}}, {"method": "HSE06", "charge": -2, "stable_for_fermi_levels_eV": [6.73, 8.11], "net_spin_μB": 2, "structure": "One Ca lies on a 6-fold site of Al, with 6 O at 2.07 to 2.31 Å. One Ti lies on a 6-fold site of Al, with 6 O at 2.03 to 2.16 Å. Those two atoms are 2.78 Å apart. Its largest moments, in μB, are 1.63 on Ti.", "energy_eV": {"HSE06": -3226.946}, "of_which_Kumagai_Oba_correction_eV": 0.388, "nearest_atoms": ["Ca 1.17 0.66 0.36", "Ti -1.17 -0.66 -0.36", "O -2.20 0.88 -1.19", "O 0.60 -0.62 -1.36", "O -1.94 -2.35 -1.21", "O -0.71 0.64 1.20", "O 2.32 -0.94 1.07", "O 2.07 2.43 1.07", "O -0.41 -2.01 1.11", "O -2.76 -0.69 1.11", "O 0.50 2.07 -1.27", "O 2.81 0.67 -1.26"], "next_state_found": {"method": "HSE06", "higher_by_eV": {"HSE06": 0.07}, "net_spin_μB": 2, "structure": "One Ca lies on a 6-fold site of Al, with 6 O at 2.05 to 2.31 Å. One Ti lies on a 6-fold site of Al, with 6 O at 2.02 to 2.18 Å. Those two atoms are 3.37 Å apart. Its largest moments, in μB, are 1.65 on Ti."}}, {"method": "HSE06", "charge": -3, "stable_for_fermi_levels_eV": null, "net_spin_μB": 3, "structure": "One Ca lies 0.30 Å from a 6-fold site of Al, with 6 O at 2.03 to 2.34 Å. One Ti lies on a 6-fold site of Al, with 6 O at 2.02 to 2.23 Å. Those two atoms are 2.93 Å apart. Its largest moments, in μB, are 2.15 on Ti, 0.13 on Ca, 0.11 on O and 0.10 on O.", "energy_eV": {"HSE06": -3218.02}, "of_which_Kumagai_Oba_correction_eV": 1.119}, {"method": "HSE06", "charge": -4, "stable_for_fermi_levels_eV": null, "net_spin_μB": 2, "structure": "One Ca lies on a 6-fold site of Al, with 6 O at 2.09 to 2.34 Å. One Ti lies on a 6-fold site of Al, with 6 O at 2.08 to 2.23 Å and 3 Al at 2.56 to 2.66 Å. Those two atoms are 3.07 Å apart. Of the host's other atoms, these have drawn together: Al–Al from 3.50 to 2.88 Å. Of the host's other atoms, these have drawn apart: O–Al from 1.97 to 2.75 Å and Al–O from 1.97 to 2.79 Å. Its largest moments, in μB, are 1.66 on Ti.", "energy_eV": {"HSE06": -3209.425}, "of_which_Kumagai_Oba_correction_eV": 1.981}], "search": {"charges_tried": [-4, -3, -2, -1, 0, 1, 2, 3], "r2SCAN_relaxations_in_the_small_cell": 478, "r2SCAN_relaxations_in_the_main_cell": 44, "HSE06_relaxations": 27}, "host_crystal": {"lattice": "relaxed in r²SCAN", "primitive_cell_Å": ["-4.7587 0.0000 0.0000", "2.3794 -4.1212 0.0000", "-2.3794 1.3737 4.3315"], "atoms_Å": ["Al -4.7587 0.0000 1.9243", "Al 0.0000 -2.7474 2.4072", "Al -2.3794 -1.3737 0.2415", "Al -2.3794 -1.3737 4.0901", "O -3.3008 0.0000 3.2487", "O -1.4579 -2.7474 1.0829", "O -3.1083 -2.8586 3.2487", "O -1.6504 0.1112 1.0829", "O -0.7289 -1.2626 3.2487", "O -4.0298 -1.4849 1.0829"], "static_permittivity_in_r2SCAN_xx_yy_zz": [9.3, 9.3, 11.3], "supercells": {"small": {"atoms": 80, "nearest_image_Å": 9.5}, "main": {"atoms": 190, "nearest_image_Å": 12.7, "matrix": [[-2, -3, -1], [0, 2, -1], [3, 0, -1]], "k_point": [0.23, -0.23, -0.25]}, "large": {"atoms": 380, "nearest_image_Å": 16.1}}}, "notes_on_the_results": {"notes_with_values_in_HSE06_unless_they_name_another_method": ["Ca_Al(+2) has another spin within 0.1 eV, so its spin is undecided."]}, "run_times": ["search of many r²SCAN relaxations, four at a time, in the small cell, 11 runs (80 atoms): 514 to 1,622 s each on 16 vCPUs (AMD EPYC, Intel Xeon).", "r²SCAN relaxation, in the main cell, 46 runs: 32 to 315 s each on 8 vCPUs (AMD EPYC, Intel Xeon).", "HSE06 band edges, in the primitive cell (10 atoms): 9 s on 32 vCPUs (AMD EPYC).", "r²SCAN band edges, in the primitive cell, 2 runs (10 atoms): 8 to 29 s each on 32 vCPUs (AMD EPYC).", "HSE06 relaxation, in the main cell, 28 runs: 5 to 15 s each on one H100.", "r²SCAN relaxation, in the large cell: 32 s on 32 vCPUs (AMD EPYC).", "r²SCAN relaxation, in the large cell, 5 runs: 6 to 11 s each on one H100.", "PBE0 relaxation, in the main cell, 6 runs: 5 to 9 s each on one H100.", "PBE0 band edges, in the primitive cell (10 atoms): 10 s on 32 vCPUs (AMD EPYC)."]}